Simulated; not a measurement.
{"formula": "Cu2CdSnS4", "space_group": "I-42m", "property": "Seebeck coefficient against doping and temperature", "of": {"carriers": "electrons"}, "method": {"name": "Boltzmann equation at a constant relaxation time, on r²SCAN's bands with spin–orbit coupling", "program": "The DFT code and BoltzTraP2 26.3.1", "known_error": "In our tests on 18 doped crystals with gaps under 1 eV in r²SCAN, it missed 76 measured coefficients by 24 μV/K in the median, and nine in ten by under 100."}, "notes": ["BoltzTraP2 interpolated the bands from 175 k-points that symmetry leaves distinct, and misses further points near the edges by about 3 meV.", "The undoped values hang on the gap, and the coefficient above all on the assumption that electrons and holes have the same relaxation time. At 300 K they hold only for a perfect crystal, since a real one's defects can outnumber so few carriers.", "Each mass is that of one parabolic band with as many electrons and the same conductivity or Seebeck coefficient. Those are of the electrons alone, and count the undoped crystal's own among them.", "The values without an axis are for grains of all orientations side by side.", "While one sign of carrier conducts, the coefficient depends on how the relaxation time changes with energy, and not on its length. The second set of values has scattering in proportion to the density of states, which in doped crystals missed measurements by more, nearly always falling short, and sometimes had the wrong sign.", "Doping only moves the Fermi level in the static crystal's bands, which is crude at 10²¹ per cm³. Phonon drag and polarons are left out, and whether the crystal can be so doped or so heated isn't calculated.", "The remaining notes are on the crystal's structure and ground state.", "The ground state's two gaps alone don't show whether spin–orbit coupling has inverted the bands.", "r²SCAN puts Cu's and Ag's filled d levels too high, so such a compound's gap is typically 0.6 to 1.1 eV too narrow, and can close."], "caution": "Some of these results are doubtful; see the notes after them.", "values": {"net_doping_per_cm3": [1e+18, 1e+19, 1e+20, 1e+21], "seebeck_coefficient_microvolt_per_K": {"300 K": [-192, -70, -27, null], "600 K": [-186, -133, -55, null], "900 K": [-113, -142, -89, null]}, "seebeck_coefficient_with_scattering_by_density_of_states_microvolt_per_K": {"300 K": [-127, -21, 1, null], "600 K": [-162, -59, 3, null], "900 K": [-117, -83, -1, null]}, "seebeck_coefficient_by_axis_microvolt_per_K": {"a": {"300 K": [-193, -71, -27, null], "600 K": [-179, -134, -56, null], "900 K": [-100, -138, -91, null]}, "c": {"300 K": [-190, -69, -26, null], "600 K": [-197, -131, -54, null], "900 K": [-134, -147, -84, null]}}, "conductivity_over_relaxation_time_1e18_per_ohm_m_s": {"300 K": [0.26, 1.9, 9.8, null], "600 K": [0.42, 1.7, 9.5, null], "900 K": [1.3, 1.9, 8.9, null]}, "conductivity_over_relaxation_time_by_axis_1e18_per_ohm_m_s": {"a": {"300 K": [0.23, 1.7, 9.0, null], "600 K": [0.38, 1.6, 8.8, null], "900 K": [1.2, 1.8, 8.3, null]}, "c": {"300 K": [0.31, 2.2, 11, null], "600 K": [0.49, 2.0, 11, null], "900 K": [1.5, 2.3, 10, null]}}, "undoped_seebeck_coefficient_microvolt_per_K": {"300 K": -361, "600 K": -162, "900 K": -105}, "undoped_seebeck_coefficient_with_scattering_by_density_of_states_microvolt_per_K": {"300 K": -410, "600 K": -186, "900 K": -121}, "undoped_seebeck_coefficient_by_axis_microvolt_per_K": {"a": {"300 K": -346, "600 K": -148, "900 K": -91}, "c": {"300 K": -383, "600 K": -184, "900 K": -129}}, "undoped_conductivity_over_relaxation_time_1e18_per_ohm_m_s": {"300 K": 0.0087, "600 K": 0.32, "900 K": 1.3}, "undoped_conductivity_over_relaxation_time_by_axis_1e18_per_ohm_m_s": {"a": {"300 K": 0.0078, "600 K": 0.3, "900 K": 1.2}, "c": {"300 K": 0.01, "600 K": 0.38, "900 K": 1.4}}, "undoped_carriers_of_each_sign_per_cm3": {"300 K": 2.8e+16, "600 K": 1.4e+18, "900 K": 7.1e+18}, "fermi_level_above_the_conduction_band_bottom_eV": {"300 K": [0.02, 0.15, 0.44, null], "600 K": [0.0, 0.12, 0.42, null], "900 K": [0.05, 0.11, 0.39, null]}, "conductivity_mass_in_electron_masses": {"300 K": [0.11, 0.15, 0.29, null], "600 K": [0.14, 0.17, 0.3, null], "900 K": [0.19, 0.2, 0.32, null]}, "seebeck_mass_in_electron_masses": {"300 K": [0.089, 0.11, 0.19, null], "600 K": [0.11, 0.12, 0.2, null], "900 K": [0.13, 0.14, 0.22, null]}, "highest_power_factor_over_relaxation_time_1e10_W_per_m_K2_s": {"300 K": 1.0, "600 K": 3.2, "900 K": 8.5}, "doping_at_that_power_factor_per_cm3": {"300 K": 3e+18, "600 K": 1e+20, "900 K": 2e+20}, "seebeck_coefficient_at_that_power_factor_microvolt_per_K": {"300 K": -130, "600 K": -51, "900 K": -81}, "with_a_coefficient_of_at_least_100_microvolt_per_K": {"highest_power_factor_over_relaxation_time_1e10_W_per_m_K2_s": {"600 K": 3.1, "900 K": 6.4}, "doping_at_that_power_factor_per_cm3": {"600 K": 2e+19, "900 K": 6e+19}, "seebeck_coefficient_at_that_power_factor_microvolt_per_K": {"600 K": -111, "900 K": -101}}, "gap_of_these_bands_eV": 0.26}, "structure": {"cell": {"a": 5.583, "c": 10.879}, "sites": [["Cu", "4d", 0, 0.5, 0.25], ["Cd", "2a", 0, 0, 0], ["Sn", "2b", 0, 0, 0.5], ["S", "8i", 0.2415, 0.2415, 0.3603]], "relaxed_in": "r²SCAN", "starting_structure": "a calculated one from the Materials Project"}, "ground_state": {"method": "r²SCAN", "program": "dft", "energy_above_hull_meV_per_atom": 6, "magnetic_order": "none"}, "notes_on_the_results": {"notes": ["The undoped crystal's own electrons and holes change the coefficient by 10 μV/K or more up to 10¹⁸ per cm³ at 600 K and up to 10¹⁹ at 900 K, and the second set's often at heavier doping and lower temperature too. Those values hang on the gap, and on giving electrons and holes the same relaxation time. r²SCAN usually makes a gap too narrow. HSE06 gives these bands a gap of 1.07 eV.", "The bands have a gap of 0.26 eV, against a gap of 0.29 eV without spin–orbit coupling.", "Within 0.3 eV of their bottom, the conduction bands have minima at Γ (one valley).", "A null Seebeck coefficient at one doping is where the Fermi level would lie over 0.5 eV beyond the gap, which wasn't calculated.", "The highest power factor is sought among the dopings of 10¹⁷ to 10²¹ per cm³ that give the coefficient the carriers' own sign, and leave the Fermi level within 0.5 eV of the gap. At 600 and 900 K it is still rising at one of those limits. At 600 and 900 K its coefficient is under 100 μV/K in size, so the carriers' own conduction of heat would leave a poor thermoelectric."]}, "run_times": {"this_property": ["r²SCAN+SOC single point with band energies, 4 runs (8 atoms, 147 k-points): from 20 s (bands at 30 k-points) to 47 s (bands at 75 k-points) on 16 vCPUs (AMD EPYC), summing to 2.1 min.", "BoltzTraP2, band interpolation and Boltzmann transport (8 atoms, 12 bands, 175 irreducible k-points): 9 s on 4 vCPUs (AMD EPYC).", "BoltzTraP2, band interpolation and search for valleys (8 atoms, 12 bands, 175 irreducible k-points): 8 s on 4 vCPUs (AMD EPYC).", "Together these used 35 vCPU-minutes."]}}